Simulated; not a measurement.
{"material": "amorphous La₀.₈Hf₀.₂O₁.₃₇N₀.₁₅ on Si", "family": "amorphous insulators on silicon, germanium and other cubic channels", "design": {"channel": "Si", "host": "La", "guest": "Hf", "share": 0.2, "nitrogen": 0.1}, "what": "one periodic stack of amorphous La₀.₈Hf₀.₂O₁.₃₇N₀.₁₅ and Si(001), with two interfaces", "formula": "Hf8La32N8O68Si88", "method": "A stack is periodic, with two abrupt interfaces on Si(001), and has no native oxide, interlayer, hydrogen or fixed charge. The insulator has just enough extra anions to take the electrons of the faces' cut bonds. The insulator was melted and quenched between the faces by the learned potential PET-MAD, with every mass set to 25 u, under restraints that keep the channel whole, its back bonds free of anions, the anions apart and the film unpolarised. Then r²SCAN relaxed it for up to about eight steps at one k-point, with the channel's inner planes held, and lined up the two sides by the potentials at their atoms. The insulator's edges are medians over 6 cells of the glass alone, which PET-MAD quenched and r²SCAN relaxed. They are from PBE0 with 1/ε∞ of exact exchange, in one snapshot of PET-MAD's zero-point and 300 K vibrations. The channel's edges are HSE06's at r²SCAN's lattice, with the valence edge raised as spin–orbit coupling raises r²SCAN's. The code is our DFT code, but for the channel's lattice and spin–orbit shift and the glass's ε∞, which are VASP's.", "check_against_measurements": {"summary": "This method failed its check, against internal photoemission from one group on 12 channels and photoemission from seven groups on silicon. Between channels, a change in the insulator's conduction edge over the channel's valence edge was 0.68 eV off (root mean square), where 0.5 was allowed and predicting no change gives 0.70. A change of insulator was 0.69 eV off for electrons, against 0.64, and 0.87 for holes, against 0.92. Without silica, both were about twice as far off as predicting no change. Against internal photoemission, the conduction edges of insulators other than silica lay 0.5 eV too low on silicon, on average, and 0.5 eV too high on germanium. Barriers for holes were 0.7 eV too high on average, and Al₂O₃'s and HfO₂'s on silicon 0.9 to 2.3 eV too high. Nine of the alloy channels weren't compared, SiGe among them. The channel's gap, which the barrier for electrons subtracts, is unchecked, as are the density, the permittivity and the bonds.", "properties": {}}, "caveats": ["The potential feels no long-range field, and it sets where the ions near the interface end up, and so the interface's dipole. Melting eight pairs again in r²SCAN moved their mean barriers by up to 0.7 eV, and the standard errors leave that out.", "A stack has a gap if r²SCAN gives it over 0.3 eV at its one k-point. The others are averaged in, and the mean is unsound if they are the majority.", "By our own rule, a cell is partly crystallised if its cations' strongest Bragg peak is over half a perfect crystal's. Glassy ones have 0.15 to 0.4 of it, and some lie between.", "The hybrid's gaps of these glasses can miss those of real films by about 2 eV either way. Silica's is 9.9 eV against a measured 8.9 (Afanas'ev and Stesmans, 2000)."], "against_photoemission": "This very pair wasn't compared. In the check's AlLaO₃ on Si, the insulator's conduction edge over the channel's valence edge is within 0.1 eV of one group's measured value, and the barrier for holes is 0.36 eV above what follows from that group's gap of the insulator. In the check's LaLuO₃ on Si, the insulator's conduction edge over the channel's valence edge is 0.12 eV below one group's measured value, and the barrier for holes is 0.21 eV above what follows from that group's gap of the insulator. In the check's LaScO₃ on Si, the insulator's conduction edge over the channel's valence edge is 0.18 eV below one group's measured value, and the barrier for holes is within 0.1 eV of what follows from that group's gap of the insulator. Nitrogen moves the valence edge, and this design may miss by another amount.", "this_stack": {"electron_barrier_ev": 1.29, "hole_barrier_ev": 1.673, "r2scan_gap_at_one_k_point_ev": 1.168}, "mean_of_all_stacks": {"electron_barrier_ev": 1.389, "hole_barrier_ev": 1.575, "percent_with_a_gap": 70.0}, "partly_crystallised": false, "strongest_bragg_peak_of_the_cations": 0.285, "mean_atom_of_the_channel_faces": {"bonds_to_insulator_anions": 2.0, "bonds_to_insulator_cations": 0.0, "bonds_along_the_face": 0.0, "share_with_under_four_bonds": 0.0}, "largest_force_left_ev_angstrom": 0.047, "quench_ps": 13.8, "structure_from_learned_potential": {"lattice_angstrom": [[10.88, 0.0, 0.0], [0.0, 10.88, 0.0], [0.0, 0.0, 31.778]], "sites_fractional": [["Si", 0.9887, 0.975, 0.4285], ["Si", 0.2752, 0.2653, 0.4282], ["Si", 0.9783, 0.468, 0.4293], ["Si", 0.2705, 0.7749, 0.4234], ["Si", 0.4706, 0.9839, 0.4304], ["Si", 0.7683, 0.2508, 0.4227], ["Si", 0.4737, 0.4829, 0.4315], ["Si", 0.7836, 0.7618, 0.4327], ["Si", 0.126, 0.3695, 0.3861], ["Si", 0.3794, 0.1265, 0.3844], ["Si", 0.124, 0.8734, 0.3826], ["Si", 0.3771, 0.6241, 0.3855], ["Si", 0.6201, 0.3736, 0.3881], ["Si", 0.8849, 0.1175, 0.3828], ["Si", 0.6276, 0.8709, 0.3913], ["Si", 0.8802, 0.621, 0.3877], ["Si", 0.0033, 0.2491, 0.3414], ["Si", 0.2497, 0.0033, 0.3421], ["Si", 0.9987, 0.746, 0.3421], ["Si", 0.2485, 0.5004, 0.3432], ["Si", 0.5022, 0.2514, 0.3422], ["Si", 0.7468, 0.9958, 0.3439], ["Si", 0.5041, 0.751, 0.3442], ["Si", 0.7477, 0.5, 0.3446], ["Si", 0.125, 0.125, 0.2996], ["Si", 0.375, 0.375, 0.2996], ["Si", 0.125, 0.625, 0.2996], ["Si", 0.375, 0.875, 0.2996], ["Si", 0.625, 0.125, 0.2996], ["Si", 0.875, 0.375, 0.2996], ["Si", 0.625, 0.625, 0.2996], ["Si", 0.875, 0.875, 0.2996], ["Si", 0.0, 0.0, 0.2568], ["Si", 0.25, 0.25, 0.2568], ["Si", 0.0, 0.5, 0.2568], ["Si", 0.25, 0.75, 0.2568], ["Si", 0.5, 0.0, 0.2568], ["Si", 0.75, 0.25, 0.2568], ["Si", 0.5, 0.5, 0.2568], ["Si", 0.75, 0.75, 0.2568], ["Si", 0.125, 0.375, 0.214], ["Si", 0.375, 0.125, 0.214], ["Si", 0.125, 0.875, 0.214], ["Si", 0.375, 0.625, 0.214], ["Si", 0.625, 0.375, 0.214], ["Si", 0.875, 0.125, 0.214], ["Si", 0.625, 0.875, 0.214], ["Si", 0.875, 0.625, 0.214], ["Si", 0.0, 0.25, 0.1712], ["Si", 0.25, 0.0, 0.1712], ["Si", 0.0, 0.75, 0.1712], ["Si", 0.25, 0.5, 0.1712], ["Si", 0.5, 0.25, 0.1712], ["Si", 0.75, 0.0, 0.1712], ["Si", 0.5, 0.75, 0.1712], ["Si", 0.75, 0.5, 0.1712], ["Si", 0.125, 0.125, 0.1284], ["Si", 0.375, 0.375, 0.1284], ["Si", 0.125, 0.625, 0.1284], ["Si", 0.375, 0.875, 0.1284], ["Si", 0.625, 0.125, 0.1284], ["Si", 0.875, 0.375, 0.1284], ["Si", 0.625, 0.625, 0.1284], ["Si", 0.875, 0.875, 0.1284], ["Si", 0.002, 0.9982, 0.0869], ["Si", 0.2484, 0.2521, 0.085], ["Si", 0.999, 0.5001, 0.0845], ["Si", 0.2488, 0.7504, 0.0845], ["Si", 0.4985, 0.0038, 0.084], ["Si", 0.7471, 0.2529, 0.084], ["Si", 0.4995, 0.5007, 0.0845], ["Si", 0.7443, 0.7554, 0.0863], ["Si", 0.1171, 0.3685, 0.0408], ["Si", 0.3794, 0.1358, 0.0407], ["Si", 0.126, 0.8789, 0.0416], ["Si", 0.3729, 0.6255, 0.0408], ["Si", 0.6247, 0.3808, 0.0392], ["Si", 0.8795, 0.1244, 0.0457], ["Si", 0.624, 0.8802, 0.0405], ["Si", 0.8671, 0.6289, 0.0448], ["Si", 0.0118, 0.2175, 0.9974], ["Si", 0.2327, 0.032, 0.0005], ["Si", 0.9685, 0.772, 0.0034], ["Si", 0.261, 0.4764, 0.0002], ["Si", 0.4798, 0.2833, 0.9945], ["Si", 0.7758, 0.9908, 0.0012], ["Si", 0.5194, 0.734, 0.9982], ["Si", 0.7297, 0.5302, 0.9982], ["La", 0.0056, 0.9549, 0.8012], ["O", 0.713, 0.6201, 0.8756], ["O", 0.2226, 0.358, 0.7558], ["O", 0.753, 0.7216, 0.4801], ["La", 0.2937, 0.0059, 0.6351], ["La", 0.8007, 0.7456, 0.7039], ["N", 0.2968, 0.6768, 0.8871], ["O", 0.1474, 0.2987, 0.8867], ["La", 0.3337, 0.9667, 0.8071], ["O", 0.3681, 0.3778, 0.4428], ["O", 0.9852, 0.6289, 0.875], ["O", 0.0685, 0.7025, 0.6458], ["O", 0.2464, 0.9922, 0.7059], ["O", 0.6589, 0.4974, 0.5486], ["Hf", 0.1494, 0.7001, 0.8485], ["O", 0.106, 0.8529, 0.8893], ["O", 0.4269, 0.2126, 0.6699], ["O", 0.8516, 0.5549, 0.6706], ["O", 0.9003, 0.3707, 0.7872], ["La", 0.1486, 0.7959, 0.7116], ["O", 0.264, 0.9122, 0.5677], ["O", 0.1992, 0.5269, 0.9565], ["N", 0.3609, 0.6237, 0.7396], ["N", 0.1719, 0.5148, 0.826], ["La", 0.5345, 0.5581, 0.7843], ["O", 0.483, 0.5065, 0.8624], ["O", 0.9927, 0.4559, 0.5989], ["Hf", 0.5141, 0.6019, 0.5383], ["O", 0.5049, 0.0442, 0.4773], ["Hf", 0.5345, 0.2276, 0.7221], ["La", 0.5192, 0.022, 0.9292], ["O", 0.5069, 0.7982, 0.8073], ["O", 0.7667, 0.8985, 0.6518], ["O", 0.5724, 0.7768, 0.54], ["O", 0.7362, 0.59, 0.7562], ["O", 0.6796, 0.9132, 0.7416], ["La", 0.8797, 0.5338, 0.5422], ["O", 0.6549, 0.8916, 0.8902], ["O", 0.3176, 0.7888, 0.6584], ["O", 0.8674, 0.328, 0.8735], ["O", 0.4661, 0.7901, 0.9543], ["O", 0.1083, 0.2473, 0.5514], ["La", 0.5144, 0.7248, 0.8799], ["La", 0.9679, 0.2518, 0.606], ["Hf", 0.0337, 0.5246, 0.659], ["O", 0.4665, 0.6247, 0.5999], ["O", 0.8484, 0.8187, 0.8276], ["Hf", 0.2084, 0.54, 0.7632], ["O", 0.1669, 0.0892, 0.826], ["O", 0.5805, 0.7144, 0.6821], ["O", 0.0473, 0.021, 0.4732], ["O", 0.535, 0.4116, 0.7262], ["O", 0.8513, 0.3175, 0.5408], ["O", 0.5025, 0.9684, 0.6458], ["La", 0.6387, 0.2818, 0.5221], ["O", 0.3951, 0.0021, 0.873], ["La", 0.1575, 0.0802, 0.9029], ["La", 0.8018, 0.4025, 0.7188], ["La", 0.5852, 0.1483, 0.6208], ["O", 0.939, 0.0409, 0.8886], ["La", 0.259, 0.9948, 0.5019], ["O", 0.0096, 0.7061, 0.9598], ["O", 0.5302, 0.2432, 0.9483], ["O", 0.8297, 0.0829, 0.8012], ["O", 0.1652, 0.187, 0.6311], ["O", 0.7865, 0.4877, 0.9535], ["O", 0.3714, 0.3852, 0.9818], ["O", 0.7352, 0.0583, 0.9571], ["O", 0.073, 0.6544, 0.5448], ["La", 0.2957, 0.4573, 0.8881], ["La", 0.4793, 0.8704, 0.7183], ["O", 0.9534, 0.881, 0.7305], ["La", 0.8241, 0.0601, 0.7197], ["Hf", 0.1703, 0.5824, 0.5019], ["La", 0.6723, 0.9469, 0.8182], ["O", 0.6739, 0.4158, 0.8219], ["O", 0.8662, 0.3625, 0.4374], ["La", 0.2338, 0.7015, 0.5987], ["O", 0.2979, 0.9769, 0.9572], ["N", 0.1714, 0.7953, 0.7929], ["La", 0.4298, 0.5523, 0.675], ["O", 0.4649, 0.0853, 0.7565], ["O", 0.693, 0.231, 0.7587], ["La", 0.0053, 0.2402, 0.4904], ["N", 0.9298, 0.2614, 0.9549], ["O", 0.6825, 0.1783, 0.8698], ["N", 0.03, 0.4766, 0.4801], ["N", 0.3584, 0.885, 0.4453], ["La", 0.8463, 0.5785, 0.8207], ["O", 0.2263, 0.2018, 0.4712], ["O", 0.6787, 0.0825, 0.5555], ["La", 0.6751, 0.9361, 0.5028], ["La", 0.2264, 0.7629, 0.947], ["La", 0.8751, 0.8081, 0.9015], ["La", 0.6469, 0.4173, 0.8955], ["La", 0.0908, 0.2954, 0.8144], ["O", 0.7427, 0.1784, 0.467], ["La", 0.9893, 0.452, 0.9273], ["O", 0.6204, 0.6288, 0.9834], ["O", 0.015, 0.137, 0.746], ["O", 0.1966, 0.7209, 0.4647], ["La", 0.1669, 0.2095, 0.7068], ["O", 0.8711, 0.8866, 0.4415], ["O", 0.3181, 0.5378, 0.5377], ["Hf", 0.8323, 0.1645, 0.9119], ["O", 0.4689, 0.2638, 0.5717], ["O", 0.0716, 0.575, 0.7225], ["N", 0.1242, 0.1235, 0.9803], ["O", 0.8688, 0.8776, 0.9848], ["Hf", 0.7701, 0.2589, 0.816], ["O", 0.6878, 0.214, 0.6795], ["O", 0.2309, 0.4921, 0.6399], ["La", 0.277, 0.3415, 0.5872], ["O", 0.9869, 0.3357, 0.6763], ["O", 0.5155, 0.5353, 0.4767], ["La", 0.6079, 0.8069, 0.6167]]}, "structure_after_r2scan": {"lattice_angstrom": [[10.88, 0.0, 0.0], [0.0, 10.88, 0.0], [0.0, 0.0, 31.778]], "sites_fractional": [["Si", 0.9836, 0.9765, 0.4285], ["Si", 0.276, 0.2581, 0.4274], ["Si", 0.9804, 0.4685, 0.4268], ["Si", 0.2703, 0.7749, 0.4226], ["Si", 0.477, 0.9822, 0.4283], ["Si", 0.771, 0.2508, 0.4223], ["Si", 0.4748, 0.4743, 0.4315], ["Si", 0.7852, 0.7577, 0.4332], ["Si", 0.1275, 0.366, 0.3855], ["Si", 0.382, 0.1236, 0.3832], ["Si", 0.1227, 0.8742, 0.3829], ["Si", 0.3764, 0.6193, 0.3869], ["Si", 0.6211, 0.3714, 0.3877], ["Si", 0.8833, 0.1167, 0.3819], ["Si", 0.6299, 0.8661, 0.3911], ["Si", 0.8806, 0.6212, 0.3866], ["Si", 0.0028, 0.2481, 0.3409], ["Si", 0.249, 0.0026, 0.3418], ["Si", 0.9989, 0.7472, 0.3416], ["Si", 0.2487, 0.4987, 0.343], ["Si", 0.5022, 0.2512, 0.3415], ["Si", 0.7461, 0.9933, 0.3434], ["Si", 0.5023, 0.7486, 0.3444], ["Si", 0.7475, 0.4995, 0.3441], ["Si", 0.125, 0.125, 0.2996], ["Si", 0.375, 0.375, 0.2996], ["Si", 0.125, 0.625, 0.2996], ["Si", 0.375, 0.875, 0.2996], ["Si", 0.625, 0.125, 0.2996], ["Si", 0.875, 0.375, 0.2996], ["Si", 0.625, 0.625, 0.2996], ["Si", 0.875, 0.875, 0.2996], ["Si", 0.0, 0.0, 0.2568], ["Si", 0.25, 0.25, 0.2568], ["Si", 0.0, 0.5, 0.2568], ["Si", 0.25, 0.75, 0.2568], ["Si", 0.5, 0.0, 0.2568], ["Si", 0.75, 0.25, 0.2568], ["Si", 0.5, 0.5, 0.2568], ["Si", 0.75, 0.75, 0.2568], ["Si", 0.125, 0.375, 0.214], ["Si", 0.375, 0.125, 0.214], ["Si", 0.125, 0.875, 0.214], ["Si", 0.375, 0.625, 0.214], ["Si", 0.625, 0.375, 0.214], ["Si", 0.875, 0.125, 0.214], ["Si", 0.625, 0.875, 0.214], ["Si", 0.875, 0.625, 0.214], ["Si", 0.0, 0.25, 0.1712], ["Si", 0.25, 0.0, 0.1712], ["Si", 0.0, 0.75, 0.1712], ["Si", 0.25, 0.5, 0.1712], ["Si", 0.5, 0.25, 0.1712], ["Si", 0.75, 0.0, 0.1712], ["Si", 0.5, 0.75, 0.1712], ["Si", 0.75, 0.5, 0.1712], ["Si", 0.125, 0.125, 0.1284], ["Si", 0.375, 0.375, 0.1284], ["Si", 0.125, 0.625, 0.1284], ["Si", 0.375, 0.875, 0.1284], ["Si", 0.625, 0.125, 0.1284], ["Si", 0.875, 0.375, 0.1284], ["Si", 0.625, 0.625, 0.1284], ["Si", 0.875, 0.875, 0.1284], ["Si", 0.0012, 0.999, 0.0869], ["Si", 0.2478, 0.2533, 0.0851], ["Si", 0.9994, 0.5003, 0.085], ["Si", 0.2483, 0.751, 0.0849], ["Si", 0.4987, 0.0041, 0.0844], ["Si", 0.7474, 0.2526, 0.0847], ["Si", 0.4989, 0.5015, 0.0852], ["Si", 0.7443, 0.7561, 0.0867], ["Si", 0.1168, 0.3709, 0.0407], ["Si", 0.3799, 0.136, 0.0417], ["Si", 0.1267, 0.8796, 0.0422], ["Si", 0.3729, 0.6273, 0.0415], ["Si", 0.6252, 0.3811, 0.0408], ["Si", 0.88, 0.1272, 0.0457], ["Si", 0.6248, 0.8819, 0.0409], ["Si", 0.8679, 0.6293, 0.0459], ["Si", 0.0136, 0.2189, 0.9974], ["Si", 0.2342, 0.0325, 0.0016], ["Si", 0.9695, 0.7717, 0.0045], ["Si", 0.2628, 0.4791, 0.0009], ["Si", 0.4802, 0.2848, 0.9965], ["Si", 0.7778, 0.9917, 0.0016], ["Si", 0.5199, 0.7349, 0.9996], ["Si", 0.7291, 0.5312, 0.0003], ["La", 0.0122, 0.9645, 0.8022], ["O", 0.7218, 0.6252, 0.8786], ["O", 0.232, 0.358, 0.7553], ["O", 0.7636, 0.712, 0.4808], ["La", 0.2899, 0.0085, 0.6309], ["La", 0.8, 0.7604, 0.7013], ["N", 0.2999, 0.6854, 0.886], ["O", 0.1471, 0.3062, 0.886], ["La", 0.3401, 0.9788, 0.8092], ["O", 0.3684, 0.3703, 0.4425], ["O", 0.9952, 0.6325, 0.8752], ["O", 0.0666, 0.7111, 0.6477], ["O", 0.2325, 0.0029, 0.6997], ["O", 0.6595, 0.5015, 0.549], ["Hf", 0.156, 0.7102, 0.847], ["O", 0.1066, 0.8575, 0.8894], ["O", 0.4278, 0.2448, 0.6673], ["O", 0.8485, 0.5634, 0.6734], ["O", 0.8961, 0.3757, 0.7878], ["La", 0.1495, 0.8047, 0.7112], ["O", 0.2614, 0.9065, 0.5653], ["O", 0.2028, 0.53, 0.9569], ["N", 0.3614, 0.627, 0.7393], ["N", 0.177, 0.5247, 0.8237], ["La", 0.5358, 0.5708, 0.7847], ["O", 0.4869, 0.5105, 0.8677], ["O", 0.9795, 0.4762, 0.6], ["Hf", 0.513, 0.6018, 0.5376], ["O", 0.5128, 0.0415, 0.4747], ["Hf", 0.5331, 0.2379, 0.7203], ["La", 0.5208, 0.0282, 0.9297], ["O", 0.5141, 0.8018, 0.8092], ["O", 0.7596, 0.8784, 0.6429], ["O", 0.5698, 0.7755, 0.5383], ["O", 0.7368, 0.6048, 0.7582], ["O", 0.6805, 0.9278, 0.7394], ["La", 0.8754, 0.5446, 0.5383], ["O", 0.6559, 0.8988, 0.8903], ["O", 0.32, 0.7948, 0.6561], ["O", 0.8677, 0.3335, 0.8742], ["O", 0.4673, 0.7913, 0.9557], ["O", 0.1156, 0.28, 0.55], ["La", 0.5233, 0.7257, 0.883], ["La", 0.9706, 0.2713, 0.6042], ["Hf", 0.0283, 0.5328, 0.6601], ["O", 0.463, 0.6173, 0.5992], ["O", 0.8553, 0.8211, 0.8278], ["Hf", 0.2115, 0.5378, 0.7611], ["O", 0.1706, 0.0973, 0.8273], ["O", 0.5763, 0.7202, 0.6829], ["O", 0.0377, 0.0244, 0.4736], ["O", 0.5471, 0.4229, 0.7259], ["O", 0.8527, 0.3239, 0.5392], ["O", 0.4992, 0.9848, 0.6464], ["La", 0.6386, 0.2901, 0.5201], ["O", 0.3884, 0.0238, 0.8758], ["La", 0.1625, 0.0882, 0.9035], ["La", 0.7927, 0.4175, 0.7206], ["La", 0.5888, 0.1573, 0.6197], ["O", 0.9419, 0.0458, 0.8888], ["La", 0.25, 0.9773, 0.498], ["O", 0.0106, 0.7063, 0.9608], ["O", 0.5331, 0.2452, 0.9505], ["O", 0.831, 0.0923, 0.802], ["O", 0.1679, 0.1921, 0.628], ["O", 0.7874, 0.4872, 0.956], ["O", 0.3722, 0.386, 0.9835], ["O", 0.7399, 0.0596, 0.9574], ["O", 0.0719, 0.6598, 0.5429], ["La", 0.2941, 0.4651, 0.8874], ["La", 0.4797, 0.8807, 0.7177], ["O", 0.9546, 0.8959, 0.7297], ["La", 0.8304, 0.0827, 0.7244], ["Hf", 0.1696, 0.5908, 0.5], ["La", 0.681, 0.9429, 0.8177], ["O", 0.6709, 0.4241, 0.8227], ["O", 0.8692, 0.3631, 0.4362], ["La", 0.229, 0.6994, 0.5985], ["O", 0.3004, 0.9783, 0.9586], ["N", 0.1816, 0.8184, 0.7938], ["La", 0.4314, 0.5533, 0.6751], ["O", 0.4558, 0.0942, 0.7519], ["O", 0.6851, 0.2363, 0.7609], ["La", 0.0108, 0.2482, 0.4906], ["N", 0.9329, 0.2636, 0.9549], ["O", 0.681, 0.1879, 0.8719], ["N", 0.0327, 0.4838, 0.4772], ["N", 0.3646, 0.8831, 0.4417], ["La", 0.8496, 0.5832, 0.822], ["O", 0.2265, 0.1904, 0.4696], ["O", 0.6762, 0.0879, 0.5543], ["La", 0.6792, 0.9433, 0.5032], ["La", 0.2276, 0.7664, 0.9466], ["La", 0.8826, 0.8126, 0.9021], ["La", 0.6495, 0.4177, 0.898], ["La", 0.0893, 0.2992, 0.8132], ["O", 0.7466, 0.1794, 0.4667], ["La", 0.99, 0.4567, 0.928], ["O", 0.6199, 0.6286, 0.9847], ["O", 0.0248, 0.1522, 0.7498], ["O", 0.1955, 0.7397, 0.4667], ["La", 0.1695, 0.2181, 0.7038], ["O", 0.8679, 0.886, 0.4417], ["O", 0.3163, 0.5472, 0.5356], ["Hf", 0.8349, 0.1679, 0.9122], ["O", 0.4756, 0.2698, 0.57], ["O", 0.071, 0.5809, 0.7235], ["N", 0.1265, 0.1247, 0.9818], ["O", 0.8708, 0.878, 0.986], ["Hf", 0.7652, 0.2671, 0.8174], ["O", 0.6869, 0.2189, 0.6809], ["O", 0.2248, 0.4968, 0.6411], ["La", 0.2862, 0.3492, 0.5882], ["O", 0.9862, 0.3426, 0.6761], ["O", 0.5219, 0.5182, 0.4774], ["La", 0.5889, 0.8093, 0.6152]]}, "definitions": "The barrier for holes is the channel's valence edge less the insulator's, and that for electrons is the insulator's conduction edge less the channel's. By our own rule, the glass's valence edge passes over one filled level for every 20 anions, which in oxides usually puts it 0.2 to 0.7 eV under the highest, and with nitrogen can put it further. Its conduction edge passes over up to as many empty levels that are spread over fewer than ten atoms.", "run_times": ["r²SCAN and HSE06 on the channel's crystal in our DFT code (8 atoms): 26 s on 16 vCPUs (Intel Xeon).", "melt, quench and vibrations of the glass with PET-MAD, 6 runs (91 atoms): 1,690 to 2,629 s each on 4 vCPUs (AMD EPYC).", "r²SCAN relaxation of the glass in our DFT code, 6 runs (91 atoms): 607 to 926 s each on 16 vCPUs (AMD EPYC, Intel Xeon).", "levels of the glass in our DFT code, once with HSE06 and twice with dielectric-dependent PBE0, 6 runs (91 atoms): 350 to 591 s each on 16 vCPUs (AMD EPYC, Intel Xeon).", "melt and quench of the insulator on the channel with PET-MAD, 10 runs (204 atoms): 463 to 1,085 s each on 16 vCPUs (AMD EPYC, Intel Xeon).", "r²SCAN relaxation of the stack in our DFT code, 10 runs (204 atoms): 148 to 405 s each on 16 vCPUs (AMD EPYC, Intel Xeon)."]}